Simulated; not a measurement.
{"formula": "Zr5Ge2Te2", "space_group": "Cmce", "property": "electric field gradients and quadrupole couplings", "method": {"name": "r²SCAN", "program": "dft", "known_error": "In our tests on 74 crystals, 83 quadrupole couplings of various elements lay typically 10% from the measured ones, and within 25% four times in five, though small ones can be far off."}, "notes": ["The gradients are for atoms at rest. Vzz is the tensor's principal value of largest size. A coupling is the size of eQVzz/h, for the isotope's tabulated quadrupole moment Q (Stone, IAEA, INDC(NDS)-0833, 2021). A site's number counts its element's sites in the structure's order.", "Spin–orbit coupling is left out, which can move the gradients at and beside Te. In our tests it moved some heavy elements' by next to nothing, and Bi's in Bi₂Se₃ by over half."], "caution": "Some of these results are doubtful; see the notes after them.", "structure": {"cell": {"a": 14.685, "b": 7.267, "c": 7.229}, "sites": [["Zr", "4a", 0, 0, 0], ["Zr", "16g", 0.123, 0.1649, 0.332], ["Ge", "8f", 0, 0.1309, 0.63], ["Te", "8d", 0.2056, 0, 0]], "relaxed_in": "r²SCAN", "starting_structure": "a calculated one from the Alexandria database"}, "values": {"sites": {"Zr1": {"Vzz_1e21_V_per_m2": 10.4, "asymmetry": 0.06, "isotope": "91Zr", "quadrupole_coupling_size_MHz": 44.2, "highest_NQR_line_MHz": 13.2}, "Zr2": {"Vzz_1e21_V_per_m2": 0.8, "asymmetry": 0.26, "isotope": "91Zr", "quadrupole_coupling_size_MHz": 3.39, "highest_NQR_line_MHz": 1.0}, "Ge": {"Vzz_1e21_V_per_m2": 6.07, "asymmetry": 0.25, "Vzz_axis": "towards a neighbouring Ge", "isotope": "73Ge", "quadrupole_coupling_size_MHz": 28.8, "highest_NQR_line_MHz": 4.77}, "Te": {"Vzz_1e21_V_per_m2": 7.38, "asymmetry": 0.93}}}, "ground_state": {"method": "r²SCAN", "program": "dft", "energy_above_hull_meV_per_atom": 31, "magnetic_order": "none"}, "notes_on_the_results": {"notes": ["By Löwdin's projections, Ge's p orbital along the axis of Vzz holds 0.94 electrons, and the two across it 1.10 each on average. These counts move charge from anions to cations, so they compare only between sites with like neighbours, and to about 0.03 electron. In our tests an imbalance of under 0.2 electron followed the gradient poorly.", "At Zr1, Zr2 and Te, a coarser mesh of k-points may change the gradient by up to a quarter, or by 0.04 × 10²¹ V/m² where it is small.", "Where the asymmetry is near 1, Vzz's sign and axis say little."]}, "run_times": {"this_property": ["r²SCAN single point with electric field gradients, 2 runs (18 atoms): 18 s (256 k-points) and 25 s (560 k-points) on 16 vCPUs (AMD EPYC).", "r²SCAN single point (18 atoms, 256 k-points): 51 s on 16 vCPUs (AMD EPYC).", "Together these used 25 vCPU-minutes."]}}